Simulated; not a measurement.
{"formula": "SrLaAgAu", "space_group": "Amm2", "property": "relaxed structure and formation energy", "method": {"name": "r²SCAN", "program": "our DFT code", "known_error": "On alloys and other crystals with few anions or none in our tests, it missed measured formation enthalpies by 0.05 eV per atom and volumes by 1.5% on average. Its competing phases and elements may have used any of our builds. Put on one zero, their energies agreed within 0.13 meV per atom in nine of ten, but about one magnetic run in fifty ended in another state."}, "notes": ["A learned potential took the relaxation's first steps, and DFT finished it. No distortion of lower symmetry was looked for, except any that an order of spins or orbitals brings, so the crystal may be unstable against one.", "The values with spin–orbit coupling rest on a further run, with no atom moved. All the others leave it out. In our tests on six compounds, our DFT code and VASP differed by 0.01 eV per atom on average in the coupling's effect on the formation energy.", "The hull is built from a list of measured and predicted phases of these elements, in the same method. Most of those were relaxed by a learned potential and then loosely by DFT, which in a few left the potential's cell as it was.", "In our tests the cohesive energies of 22 transition metals missed by 0.4 eV per atom on average, and a compound carries its elements' errors in proportion.", "The states at the Fermi level are averaged over about 0.1 eV.", "Our list of phases has no other structure of this formula, so none was compared."], "values": {"formation_energy_eV_per_atom": -0.547, "energy_above_hull_meV_per_atom": 47, "cohesive_energy_eV_per_atom": 3.55, "band_gap_eV": 0.0, "states_at_fermi_level_per_eV_per_atom": 0.74, "unenhanced_sommerfeld_coefficient_mJ_per_K2_per_mol_of_atoms": 1.75, "density_g_per_cm3": 7.6, "volume_Å3_per_atom": 29.03, "magnetic_order": "none", "formation_energy_with_spin_orbit_eV_per_atom": -0.558, "band_gap_with_spin_orbit_eV": 0.0, "states_at_fermi_level_with_spin_orbit_per_eV_per_atom": 0.75, "dimensions_of_bonding": 3, "is_polar": true, "nearest_neighbours_Å": {"Ag–Au": 3.04, "La–Ag": 3.2, "Sr–Au": 3.24}, "neighbours": {"Sr": "3 Au (1 at 3.24 and 2 at 3.31 Å), 4 Ag at 3.26 Å, 6 La (2 at 3.99 and 4 at 4.13 Å) and 2 Sr at 4.13 Å", "La": "3 Ag (2 at 3.20 and 1 at 3.38 Å), 4 Au at 3.23 Å, 6 Sr (2 at 3.99 and 4 at 4.13 Å) and 2 La at 4.13 Å", "Ag": "2 Au at 3.04 Å, 3 La (2 at 3.20 and 1 at 3.38 Å) and 4 Sr at 3.26 Å", "Au": "2 Ag at 3.04 Å, 4 La at 3.23 Å and 3 Sr (1 at 3.24 and 2 at 3.31 Å)"}, "lowest_mixture_of_other_formulas": [{"formula": "SrAg", "space_group": "Pnma", "share_of_atoms": 0.5, "formation_energy_eV_per_atom": -0.289, "structure_is_from": "the Materials Project"}, {"formula": "LaAu", "space_group": "Cmcm", "share_of_atoms": 0.5, "formation_energy_eV_per_atom": -0.9, "structure_is_from": "the Materials Project"}], "energy_above_that_mixture_meV_per_atom": 47}, "structure": {"cell": {"a": 4.824, "b": 4.131, "c": 11.652}, "sites": [["Sr", "2a", 0, 0, 0], ["La", "2b", 0.5, 0, 0.2731], ["Ag", "2b", 0.5, 0, 0.5629], ["Au", "2a", 0, 0, 0.7221]], "relaxed_in": "r²SCAN", "before_relaxation": {"source": "a calculated one from the Alexandria database", "space_group": "Amm2", "cell": {"a": 4.885, "b": 4.1, "c": 11.758}, "sites": [["Sr", "2a", 0, 0, 0], ["La", "2b", 0.5, 0, 0.2735], ["Ag", "2b", 0.5, 0, 0.562], ["Au", "2a", 0, 0, 0.7236]]}}, "notes_on_the_results": {"notes": ["The formation energy is relative to fcc Sr (ferromagnetic in r²SCAN, unlike the real metal; the moments lower that metal by about 8 meV per Sr atom), double hcp La, fcc Ag and fcc Au.", "No lower state came from starting with parallel or opposed spins."]}, "run_times": {"relaxation_and_ground_state": ["The learned potential PET-MAD, first guess at the structure, which DFT may not use (4 atoms): 15 s on 4 vCPUs (AMD EPYC).", "Our DFT code, r²SCAN single point, 10 runs: from 9 s (4 atoms, 270 k-points, light settings) to 49 s (8 atoms, 144 k-points, spin-polarised, light settings) on 4 vCPUs (AMD EPYC), summing to 3.6 min.", "Our DFT code, r²SCAN relaxation (4 atoms, 320 k-points, 5 steps): 22 s on 4 vCPUs (AMD EPYC).", "Our DFT code, r²SCAN relaxation (4 atoms, 1,920 k-points, 5 steps): 23 s on 16 vCPUs (AMD EPYC).", "Our DFT code, r²SCAN single point with band energies (4 atoms, 420 k-points, bands at 318 k-points): 20 s on 4 vCPUs (AMD EPYC).", "Our DFT code, r²SCAN single point with density of states (4 atoms, 1,296 k-points): 26 s on 4 vCPUs (AMD EPYC).", "Our DFT code, r²SCAN+SOC single point with density of states (4 atoms, 1,296 k-points): 38 s on 16 vCPUs (AMD EPYC).", "Together these used 36 vCPU-minutes."]}}